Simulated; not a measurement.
{"material": "amorphous C₅₁H₂₉Si₁₅O₅ at 2.197 g/cm³", "family": "covalent amorphous films", "design": {"base": "C", "second": "Si", "second_percent": 15, "third": "H", "third_percent": 29, "fourth": "O", "fourth_percent": 5, "packing": 87}, "nominal_atomic_percent": {"C": 51.0, "H": 29.0, "O": 5.0, "Si": 15.0}, "method": "One cell of this glass, which learned potentials quenched from the melt and DFT then relaxed. One cell's values scatter about the glass's. Springs hindered gas molecules from forming while it was hot, and O from bonding to C or H. The density is an input. So fast a quench leaves far more dangling bonds than a real film has, and the composition may really crystallise or unmix. VASP then calculated the cells in r²SCAN+rVV10 at one k-point, without spin. A cell counts as relaxed if no force is over 0.15 eV/Å. A learned potential proposes how the ions follow a strain or a field, and directions in which it slides are pinned. That can leave one cell's modulus a fifth too high. The moduli are Voigt's averages, an upper bound. Neighbours are counted within 0.4 Å of the sum of their covalent radii but not across four-membered rings, and their means are over the atoms other than hydrogen. The mean bond length averages each kind of bond's median, and leaves out bonds to hydrogen. The formation energy is from the elements' crystals and molecules, whose runs had their own cutoff and k-meshes, with no correction. The electrons' responses are plain r²SCAN's. The spectrum is of independent electrons on a finer mesh, with the empty bands raised by HSE06's shift. The index is at 633 nm, from ε∞ in a finite field, with that spectrum's dispersion. A defect's absorption can pull a cell's index below √ε∞.", "check_against_measurements": {"summary": "Against measurements on deposited films, at their measured densities, this method's mean error, and its root-mean-square error in a change, were: Young's modulus 15% high and 31% (9 cases, and 4 with no value); index 31% high and 76% (10 cases, and 7 with no value); dielectric constant κ 4% low and 23% (13 cases, and 1 with no value). Over amorphous materials of all sorts, they were 1% high and 2% for 50 bond lengths, and 1% high and 13% for 53 coordination numbers. The index did no better than predicting no change. No formation energy or thermal conductivity was compared.", "properties": {"Young's modulus": {"bar": "missed, with an error in a change of 31%, against a bar of 22% and 143% for predicting no change", "least_change_taken_as_resolved": "37%"}, "dielectric constant κ": {"bar": "missed, with an error in a change of 23%, against a bar of 15% and 40% for predicting no change", "least_change_taken_as_resolved": "27%"}, "mean bond length": {"bar": "missed, with an error in a change of 2.7% among films, against a bar of 2% and 22% for predicting no change", "least_change_taken_as_resolved": "4%"}, "mean coordination number": {"bar": "missed, with an error in a change of 13% (15% among films), against a bar of 10% and 69% for predicting no change", "least_change_taken_as_resolved": "17%"}}, "failed": {"refractive index": "an error in a change of 76%, against a bar of 3.5% and 18% for predicting no change"}}, "atoms_in_the_cell": {"C": 63, "H": 36, "O": 6, "Si": 18}, "density_g_per_cm3": 2.197, "youngs_modulus_gpa": 128.384, "mean_coordination": 3.494, "mean_bond_length_angstrom": 1.674, "formation_energy_ev_per_atom": 0.024, "pressure_gpa": 6.141, "bulk_modulus_gpa": 97.706, "shear_modulus_gpa": 50.111, "hse06_gap_between_levels_at_gamma_ev": 0.189, "failures": ["It gave no response to a field. Its gap in r²SCAN is under 0.25 eV, which is too narrow for a finite field."], "structure_from_the_learned_potential": {"cubic_cell_side_angstrom": 10.177, "positions_angstrom": {"C": [[4.713, 0.674, 6.898], [2.781, 6.723, 6.304], [9.532, 5.476, 5.1], [10.051, 4.517, 4.036], [6.738, 5.219, 10.069], [5.201, 6.475, 1.293], [0.714, 5.381, 3.139], [1.768, 5.29, 0.975], [5.621, 9.99, 9.066], [3.9, 2.969, 0.984], [2.572, 5.698, 8.787], [5.022, 7.473, 2.267], [7.998, 5.17, 9.296], [7.102, 8.562, 3.254], [9.49, 5.193, 1.181], [0.597, 5.218, 1.738], [0.279, 5.416, 9.243], [5.671, 9.145, 5.148], [7.253, 7.966, 8.707], [6.324, 6.463, 0.4], [6.818, 8.348, 4.713], [2.876, 2.817, 1.84], [6.591, 8.838, 0.871], [4.788, 0.718, 8.377], [5.078, 0.888, 2.475], [5.066, 0.762, 1.009], [0.804, 3.492, 4.76], [6.797, 7.702, 10.116], [8.084, 2.95, 6.995], [7.178, 0.117, 6.719], [5.998, 4.863, 6.22], [2.95, 5.693, 1.648], [3.903, 7.378, 3.091], [9.924, 8.46, 0.39], [0.804, 3.842, 6.251], [5.7, 9.933, 0.311], [5.506, 4.424, 4.944], [5.947, 4.1, 0.119], [1.592, 5.364, 9.74], [6.206, 8.361, 2.262], [2.101, 6.466, 7.644], [8.434, 4.282, 6.454], [9.875, 4.878, 6.447], [6.25, 4.364, 3.8], [2.829, 6.499, 2.802], [7.338, 5.45, 6.401], [4.208, 1.722, 9.099], [3.655, 2.828, 8.3], [4.254, 5.447, 1.166], [8.781, 3.812, 3.453], [4.2, 2.365, 5.203], [5.245, 4.453, 7.337], [8.115, 5.133, 5.195], [1.638, 6.29, 3.619], [7.639, 4.791, 3.836], [5.159, 2.125, 6.386], [9.321, 5.238, 10.005], [8.494, 9.009, 2.889], [4.385, 1.767, 0.29], [4.672, 4.18, 0.7], [4.123, 3.833, 4.857], [4.75, 3.193, 7.373], [5.682, 9.708, 6.466]], "H": [[3.023, 5.792, 5.803], [6.739, 7.276, 4.971], [7.943, 2.325, 0.04], [5.101, 5.118, 8.171], [9.867, 8.412, 9.471], [7.504, 3.009, 7.922], [4.136, 0.532, 2.881], [3.614, 5.578, 9.023], [9.746, 6.511, 4.865], [3.314, 3.654, 8.902], [8.998, 2.397, 7.229], [5.798, 4.036, 2.875], [3.73, 7.257, 6.355], [6.29, 3.137, 9.954], [1.768, 4.24, 6.563], [5.88, 0.347, 2.942], [5.18, 1.934, 2.733], [2.489, 3.613, 2.446], [1.806, 3.516, 4.351], [7.341, 1.828, 2.663], [8.626, 5.335, 1.798], [4.572, 1.817, 4.344], [2.419, 1.847, 1.942], [7.746, 5.718, 3.239], [3.451, 4.331, 5.542], [8.043, 4.229, 8.764], [0.639, 2.965, 6.876], [4.917, 9.454, 4.449], [8.868, 3.651, 2.381], [1.095, 2.711, 9.206], [9.139, 8.118, 3.003], [9.895, 7.425, 0.732], [3.757, 3.987, 3.848], [0.428, 2.483, 4.6], [2.775, 2.517, 7.717], [3.819, 8.035, 3.943]], "O": [[1.588, 0.468, 0.16], [4.391, 7.552, 8.427], [2.529, 9.314, 7.972], [2.508, 8.144, 0.071], [1.789, 9.259, 2.316], [2.676, 0.284, 4.419]], "Si": [[10.142, 8.41, 6.625], [8.486, 9.404, 1.101], [8.266, 9.227, 5.672], [8.015, 6.477, 7.893], [7.008, 1.855, 5.971], [3.042, 1.028, 5.849], [2.81, 7.892, 8.677], [0.189, 6.224, 7.63], [1.475, 9.494, 3.894], [1.427, 9.147, 0.763], [1.335, 0.067, 7.261], [0.703, 1.289, 9.215], [9.411, 0.116, 3.979], [7.527, 9.948, 8.48], [8.122, 2.083, 3.886], [1.537, 7.494, 5.082], [5.608, 8.5, 8.027], [8.709, 1.095, 9.971]]}}, "structure_relaxed_by_dft": {"cubic_cell_side_angstrom": 10.177, "positions_angstrom": {"C": [[4.695, 0.661, 6.904], [2.834, 6.833, 6.323], [9.528, 5.491, 5.082], [10.057, 4.497, 4.047], [6.719, 5.223, 10.03], [5.196, 6.481, 1.288], [0.724, 5.349, 3.144], [1.766, 5.318, 0.981], [5.633, 10.012, 9.069], [3.878, 2.971, 0.983], [2.597, 5.703, 8.808], [5.009, 7.497, 2.261], [7.996, 5.143, 9.288], [7.11, 8.505, 3.258], [9.479, 5.154, 1.175], [0.596, 5.213, 1.742], [0.277, 5.462, 9.244], [5.659, 9.193, 5.112], [7.268, 7.95, 8.712], [6.332, 6.465, 0.4], [6.777, 8.309, 4.709], [2.858, 2.804, 1.846], [6.592, 8.848, 0.876], [4.778, 0.721, 8.386], [5.056, 0.864, 2.481], [5.053, 0.764, 1.012], [0.789, 3.474, 4.802], [6.806, 7.703, 10.123], [8.23, 2.885, 6.879], [7.157, 0.094, 6.714], [5.988, 4.859, 6.188], [2.958, 5.702, 1.661], [3.915, 7.391, 3.113], [9.915, 8.458, 0.401], [0.861, 3.938, 6.258], [5.701, 9.937, 0.307], [5.511, 4.397, 4.92], [5.893, 4.104, 0.045], [1.597, 5.386, 9.744], [6.212, 8.358, 2.264], [2.133, 6.532, 7.67], [8.472, 4.283, 6.44], [9.898, 4.935, 6.439], [6.264, 4.296, 3.779], [2.836, 6.505, 2.819], [7.333, 5.418, 6.391], [4.181, 1.72, 9.105], [3.624, 2.819, 8.3], [4.255, 5.457, 1.167], [8.798, 3.783, 3.453], [4.163, 2.363, 5.223], [5.21, 4.458, 7.313], [8.115, 5.122, 5.186], [1.654, 6.264, 3.628], [7.654, 4.76, 3.813], [5.136, 2.121, 6.388], [9.318, 5.238, 9.998], [8.506, 8.971, 2.913], [4.369, 1.767, 0.298], [4.642, 4.182, 0.655], [4.117, 3.822, 4.82], [4.736, 3.2, 7.381], [5.64, 9.671, 6.476]], "H": [[3.254, 5.936, 5.869], [6.647, 7.252, 4.998], [7.8, 2.281, 0.03], [4.979, 5.172, 8.093], [9.871, 8.412, 9.477], [8.003, 2.797, 7.95], [4.133, 0.438, 2.881], [3.632, 5.63, 9.092], [9.711, 6.533, 4.808], [3.252, 3.656, 8.88], [9.161, 2.305, 6.751], [5.808, 4.02, 2.836], [3.681, 7.522, 6.383], [6.239, 3.146, 9.86], [1.82, 4.414, 6.473], [5.896, 0.355, 2.926], [5.099, 1.912, 2.762], [2.415, 3.597, 2.419], [1.778, 3.402, 4.355], [7.338, 1.782, 2.617], [8.6, 5.269, 1.78], [4.502, 1.762, 4.377], [2.445, 1.811, 1.986], [7.752, 5.692, 3.214], [3.424, 4.357, 5.461], [8.018, 4.18, 8.786], [0.783, 3.112, 6.972], [5.019, 9.64, 4.372], [8.924, 3.605, 2.382], [1.048, 2.754, 9.299], [9.173, 8.088, 2.988], [9.884, 7.422, 0.753], [3.777, 3.934, 3.792], [0.346, 2.476, 4.731], [2.755, 2.482, 7.706], [3.875, 8.023, 3.995]], "O": [[1.538, 0.492, 0.201], [4.395, 7.596, 8.526], [2.534, 9.371, 8.006], [2.502, 8.175, 0.101], [1.772, 9.288, 2.342], [2.676, 0.208, 4.498]], "Si": [[10.123, 8.418, 6.675], [8.478, 9.391, 1.126], [8.227, 9.177, 5.681], [7.956, 6.435, 7.883], [6.98, 1.84, 5.965], [3.02, 1.026, 5.888], [2.807, 7.939, 8.707], [0.24, 6.291, 7.639], [1.449, 9.466, 3.924], [1.402, 9.157, 0.789], [1.318, 0.107, 7.322], [0.654, 1.326, 9.262], [9.38, 0.113, 4.02], [7.562, 9.889, 8.456], [8.075, 2.067, 3.868], [1.528, 7.455, 5.095], [5.62, 8.485, 8.019], [8.652, 1.091, 10.008]]}}, "run_times": ["melt and quenches on learned NEPs in LAMMPS, and an anneal on PET-MAD-S 1.6, 6 runs (123 to 126 atoms): 6,623 to 7,462 s each on 4 vCPUs (AMD EPYC).", "r²SCAN+rVV10 relaxation in VASP, 6 runs (123 to 126 atoms): 415 to 905 s each on 16 vCPUs (AMD EPYC, Intel Xeon).", "a step, with no result, 4 runs: 58 to 7,009 s each on 16 vCPUs (AMD EPYC, Intel Xeon).", "r²SCAN+rVV10 elastic constants in VASP, 6 runs (123 to 126 atoms): 597 to 1,417 s each on 16 vCPUs (AMD EPYC, Intel Xeon).", "HSE06 levels in VASP, 4 runs (123 to 126 atoms): 83 to 623 s each on 16 vCPUs (AMD EPYC, Intel Xeon).", "r²SCAN optical spectrum in VASP, 4 runs (123 to 126 atoms): 438 to 669 s each on 16 vCPUs (AMD EPYC, Intel Xeon)."]}